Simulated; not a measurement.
{"series": "Responses to fields and strains: GaN with n Mg on cation sites and n Ti on cation sites, in a cell of 48 formula units, stress-free", "what_changes": "the number n", "about": "These values are gathered from the members' own records, and the series may have further members that aren't given here. A pair of members is compared in the methods that have both. The methods disagree on it if two put it in opposite orders, each by more than any stated margin, and it's otherwise too close to tell if one is within that margin. Signs are counted likewise. A percentage is null where the mean size is within the margin. Agreement between methods doesn't show that they're right.", "quantities": [{"quantity": "the wurtzite phase's static permittivity along c", "methods_and_checks": ["DFT, for one domain at 0 K, from structures that the learned potential PET-MAD proposed. Each functional has its own relaxations. Against measurements, the static permittivity of stress-free cells in r²SCAN+rVV10 had errors of +0 to +1% (2 values) in GaN."], "members": [{"member": "n = 0 (Ga48N48)", "r²SCAN+rVV10": 10.54, "r²SCAN": 10.63, "PBEsol": 11.19, "LDA": 10.7, "HSE06": 10.28}, {"member": "n = 2 (Ga44Mg2Ti2N48)", "r²SCAN+rVV10": 11.02, "r²SCAN": 11.11, "PBEsol": 11.72, "LDA": 11.25, "HSE06": 10.77}, {"member": "n = 4 (Ga40Mg4Ti4N48)", "r²SCAN+rVV10": 11.87, "r²SCAN": 11.97, "PBEsol": 12.7, "LDA": 12.24, "HSE06": 11.61}, {"member": "n = 6 (Ga36Mg6Ti6N48)", "r²SCAN+rVV10": 12.26, "r²SCAN": 12.35, "PBEsol": 13.15, "LDA": 12.71, "HSE06": 11.98}, {"member": "n = 8 (Ga32Mg8Ti8N48)", "r²SCAN+rVV10": 12.48, "r²SCAN": 12.58, "PBEsol": 13.41, "LDA": 12.98, "HSE06": 12.21}, {"member": "n = 12 (Ga24Mg12Ti12N48)", "r²SCAN+rVV10": 12.77, "r²SCAN": 12.84, "PBEsol": 13.71, "LDA": 13.32, "HSE06": 12.51}], "agreement": {"margin": 0.05, "all methods": {"on_each_member's_sign": {"agree": 6, "disagree": 0}, "on_each_pair's_order": {"agree": 15, "disagree": 0}}, "r²SCAN against r²SCAN+rVV10": {"on_each_member's_sign": {"agree": 6, "disagree": 0}, "on_each_pair's_order": {"agree": 15, "disagree": 0}, "mean_difference": 0.09, "mean_absolute_difference_as_percent_of_the_mean_size": 0.8, "mean_absolute_difference_in_changes_between_members_as_percent_of_their_mean_size": 1.1}, "PBEsol against r²SCAN+rVV10": {"on_each_member's_sign": {"agree": 6, "disagree": 0}, "on_each_pair's_order": {"agree": 15, "disagree": 0}, "mean_difference": 0.823, "mean_absolute_difference_as_percent_of_the_mean_size": 7.0, "mean_absolute_difference_in_changes_between_members_as_percent_of_their_mean_size": 13.8}, "LDA against r²SCAN+rVV10": {"on_each_member's_sign": {"agree": 6, "disagree": 0}, "on_each_pair's_order": {"agree": 15, "disagree": 0}, "mean_difference": 0.377, "mean_absolute_difference_as_percent_of_the_mean_size": 3.2, "mean_absolute_difference_in_changes_between_members_as_percent_of_their_mean_size": 17.8}, "HSE06 against r²SCAN+rVV10": {"on_each_member's_sign": {"agree": 6, "disagree": 0}, "on_each_pair's_order": {"agree": 15, "disagree": 0}, "mean_difference": -0.263, "mean_absolute_difference_as_percent_of_the_mean_size": 2.2, "mean_absolute_difference_in_changes_between_members_as_percent_of_their_mean_size": 1.1}}}, {"quantity": "the wurtzite phase's e33, in C/m²", "methods_and_checks": ["DFT, for one domain at 0 K, from structures that the learned potential PET-MAD proposed. Each functional has its own relaxations. This quantity wasn't checked against measurements in GaN."], "members": [{"member": "n = 0 (Ga48N48)", "r²SCAN+rVV10": 0.79, "r²SCAN": 0.73, "PBEsol": 0.75, "LDA": 0.81, "HSE06": 0.77}, {"member": "n = 2 (Ga44Mg2Ti2N48)", "r²SCAN+rVV10": 0.85, "r²SCAN": 0.79, "PBEsol": 0.82, "LDA": 0.89, "HSE06": 0.82}, {"member": "n = 4 (Ga40Mg4Ti4N48)", "r²SCAN+rVV10": 0.99, "r²SCAN": 0.92, "PBEsol": 0.97, "LDA": 1.05, "HSE06": 0.94}, {"member": "n = 6 (Ga36Mg6Ti6N48)", "r²SCAN+rVV10": 1.11, "r²SCAN": 1.03, "PBEsol": 1.1, "LDA": 1.18, "HSE06": 1.04}, {"member": "n = 8 (Ga32Mg8Ti8N48)", "r²SCAN+rVV10": 1.15, "r²SCAN": 1.07, "PBEsol": 1.14, "LDA": 1.23, "HSE06": 1.08}, {"member": "n = 12 (Ga24Mg12Ti12N48)", "r²SCAN+rVV10": 1.36, "r²SCAN": 1.28, "PBEsol": 1.36, "LDA": 1.45, "HSE06": 1.28}], "agreement": {"margin": 0.015, "all methods": {"on_each_member's_sign": {"agree": 6, "disagree": 0}, "on_each_pair's_order": {"agree": 15, "disagree": 0}}, "r²SCAN against r²SCAN+rVV10": {"on_each_member's_sign": {"agree": 6, "disagree": 0}, "on_each_pair's_order": {"agree": 15, "disagree": 0}, "mean_difference": -0.0717, "mean_absolute_difference_as_percent_of_the_mean_size": 6.9, "mean_absolute_difference_in_changes_between_members_as_percent_of_their_mean_size": 4.4}, "PBEsol against r²SCAN+rVV10": {"on_each_member's_sign": {"agree": 6, "disagree": 0}, "on_each_pair's_order": {"agree": 15, "disagree": 0}, "mean_difference": -0.0183, "mean_absolute_difference_as_percent_of_the_mean_size": 1.8, "mean_absolute_difference_in_changes_between_members_as_percent_of_their_mean_size": 7.0}, "LDA against r²SCAN+rVV10": {"on_each_member's_sign": {"agree": 6, "disagree": 0}, "on_each_pair's_order": {"agree": 15, "disagree": 0}, "mean_difference": 0.06, "mean_absolute_difference_as_percent_of_the_mean_size": 5.8, "mean_absolute_difference_in_changes_between_members_as_percent_of_their_mean_size": 12.4}, "HSE06 against r²SCAN+rVV10": {"on_each_member's_sign": {"agree": 6, "disagree": 0}, "on_each_pair's_order": {"agree": 15, "disagree": 0}, "mean_difference": -0.0533, "mean_absolute_difference_as_percent_of_the_mean_size": 5.1, "mean_absolute_difference_in_changes_between_members_as_percent_of_their_mean_size": 11.4}}}, {"quantity": "the wurtzite phase's d33 with its plane clamped, in pm/V", "methods_and_checks": ["DFT, for one domain at 0 K, from structures that the learned potential PET-MAD proposed. Each functional has its own relaxations. This quantity wasn't checked against measurements in GaN."], "members": [{"member": "n = 0 (Ga48N48)", "r²SCAN+rVV10": 1.96, "r²SCAN": 1.82, "PBEsol": 1.96, "LDA": 1.98, "HSE06": 1.92}, {"member": "n = 2 (Ga44Mg2Ti2N48)", "r²SCAN+rVV10": 2.27, "r²SCAN": 2.12, "PBEsol": 2.32, "LDA": 2.34, "HSE06": 2.2}, {"member": "n = 4 (Ga40Mg4Ti4N48)", "r²SCAN+rVV10": 2.91, "r²SCAN": 2.71, "PBEsol": 3.02, "LDA": 3.06, "HSE06": 2.75}, {"member": "n = 6 (Ga36Mg6Ti6N48)", "r²SCAN+rVV10": 3.58, "r²SCAN": 3.35, "PBEsol": 3.75, "LDA": 3.81, "HSE06": 3.35}, {"member": "n = 8 (Ga32Mg8Ti8N48)", "r²SCAN+rVV10": 3.96, "r²SCAN": 3.71, "PBEsol": 4.17, "LDA": 4.24, "HSE06": 3.69}, {"member": "n = 12 (Ga24Mg12Ti12N48)", "r²SCAN+rVV10": 5.51, "r²SCAN": 5.16, "PBEsol": 5.86, "LDA": 5.96, "HSE06": 5.11}], "agreement": {"margin": 0.05, "all methods": {"on_each_member's_sign": {"agree": 6, "disagree": 0}, "on_each_pair's_order": {"agree": 15, "disagree": 0}}, "r²SCAN against r²SCAN+rVV10": {"on_each_member's_sign": {"agree": 6, "disagree": 0}, "on_each_pair's_order": {"agree": 15, "disagree": 0}, "mean_difference": -0.22, "mean_absolute_difference_as_percent_of_the_mean_size": 6.5, "mean_absolute_difference_in_changes_between_members_as_percent_of_their_mean_size": 5.9}, "PBEsol against r²SCAN+rVV10": {"on_each_member's_sign": {"agree": 6, "disagree": 0}, "on_each_pair's_order": {"agree": 15, "disagree": 0}, "mean_difference": 0.148, "mean_absolute_difference_as_percent_of_the_mean_size": 4.4, "mean_absolute_difference_in_changes_between_members_as_percent_of_their_mean_size": 9.7}, "LDA against r²SCAN+rVV10": {"on_each_member's_sign": {"agree": 6, "disagree": 0}, "on_each_pair's_order": {"agree": 15, "disagree": 0}, "mean_difference": 0.2, "mean_absolute_difference_as_percent_of_the_mean_size": 5.9, "mean_absolute_difference_in_changes_between_members_as_percent_of_their_mean_size": 12.2}, "HSE06 against r²SCAN+rVV10": {"on_each_member's_sign": {"agree": 6, "disagree": 0}, "on_each_pair's_order": {"agree": 15, "disagree": 0}, "mean_difference": -0.195, "mean_absolute_difference_as_percent_of_the_mean_size": 5.8, "mean_absolute_difference_in_changes_between_members_as_percent_of_their_mean_size": 10.5}}}, {"quantity": "the wurtzite phase's thickness coupling kt², in %", "methods_and_checks": ["DFT, for one domain at 0 K, from structures that the learned potential PET-MAD proposed. Each functional has its own relaxations. This quantity wasn't checked against measurements in GaN."], "members": [{"member": "n = 0 (Ga48N48)", "r²SCAN+rVV10": 1.6, "r²SCAN": 1.4, "PBEsol": 1.5, "LDA": 1.7, "HSE06": 1.6}, {"member": "n = 2 (Ga44Mg2Ti2N48)", "r²SCAN+rVV10": 1.9, "r²SCAN": 1.7, "PBEsol": 1.8, "LDA": 2.0, "HSE06": 1.9}, {"member": "n = 4 (Ga40Mg4Ti4N48)", "r²SCAN+rVV10": 2.7, "r²SCAN": 2.3, "PBEsol": 2.5, "LDA": 2.9, "HSE06": 2.4}, {"member": "n = 6 (Ga36Mg6Ti6N48)", "r²SCAN+rVV10": 3.5, "r²SCAN": 3.1, "PBEsol": 3.4, "LDA": 3.9, "HSE06": 3.2}, {"member": "n = 8 (Ga32Mg8Ti8N48)", "r²SCAN+rVV10": 4.0, "r²SCAN": 3.4, "PBEsol": 3.9, "LDA": 4.3, "HSE06": 3.5}, {"member": "n = 12 (Ga24Mg12Ti12N48)", "r²SCAN+rVV10": 6.2, "r²SCAN": 5.5, "PBEsol": 6.2, "LDA": 6.8, "HSE06": 5.6}], "agreement": {"margin": 0.15, "all methods": {"on_each_member's_sign": {"agree": 6, "disagree": 0}, "on_each_pair's_order": {"agree": 15, "disagree": 0}}, "r²SCAN against r²SCAN+rVV10": {"on_each_member's_sign": {"agree": 6, "disagree": 0}, "on_each_pair's_order": {"agree": 15, "disagree": 0}, "mean_difference": -0.417, "mean_absolute_difference_as_percent_of_the_mean_size": 12.6, "mean_absolute_difference_in_changes_between_members_as_percent_of_their_mean_size": 12.3}, "PBEsol against r²SCAN+rVV10": {"on_each_member's_sign": {"agree": 6, "disagree": 0}, "on_each_pair's_order": {"agree": 15, "disagree": 0}, "mean_difference": -0.1, "mean_absolute_difference_as_percent_of_the_mean_size": 3.0, "mean_absolute_difference_in_changes_between_members_as_percent_of_their_mean_size": 3.3}, "LDA against r²SCAN+rVV10": {"on_each_member's_sign": {"agree": 6, "disagree": 0}, "on_each_pair's_order": {"agree": 15, "disagree": 0}, "mean_difference": 0.283, "mean_absolute_difference_as_percent_of_the_mean_size": 8.5, "mean_absolute_difference_in_changes_between_members_as_percent_of_their_mean_size": 11.6}, "HSE06 against r²SCAN+rVV10": {"on_each_member's_sign": {"agree": 6, "disagree": 0}, "on_each_pair's_order": {"agree": 15, "disagree": 0}, "mean_difference": -0.283, "mean_absolute_difference_as_percent_of_the_mean_size": 8.5, "mean_absolute_difference_in_changes_between_members_as_percent_of_their_mean_size": 15.0}}}, {"quantity": "the wurtzite phase's C33, in GPa", "methods_and_checks": ["DFT, for one domain at 0 K, from structures that the learned potential PET-MAD proposed. Each functional has its own relaxations. Against measurements, the stiffness of stress-free cells in r²SCAN+rVV10 had errors of −2 to +5% (5 values) in GaN."], "members": [{"member": "n = 0 (Ga48N48)", "r²SCAN+rVV10": 404.0, "r²SCAN": 399.0, "PBEsol": 382.0, "LDA": 409.0, "HSE06": 401.0}, {"member": "n = 2 (Ga44Mg2Ti2N48)", "r²SCAN+rVV10": 375.0, "r²SCAN": 371.0, "PBEsol": 354.0, "LDA": 378.0, "HSE06": 374.0}, {"member": "n = 4 (Ga40Mg4Ti4N48)", "r²SCAN+rVV10": 341.0, "r²SCAN": 338.0, "PBEsol": 321.0, "LDA": 343.0, "HSE06": 341.0}, {"member": "n = 6 (Ga36Mg6Ti6N48)", "r²SCAN+rVV10": 310.0, "r²SCAN": 309.0, "PBEsol": 292.0, "LDA": 311.0, "HSE06": 311.0}, {"member": "n = 8 (Ga32Mg8Ti8N48)", "r²SCAN+rVV10": 291.0, "r²SCAN": 290.0, "PBEsol": 274.0, "LDA": 290.0, "HSE06": 292.0}, {"member": "n = 12 (Ga24Mg12Ti12N48)", "r²SCAN+rVV10": 247.0, "r²SCAN": 248.0, "PBEsol": 232.0, "LDA": 244.0, "HSE06": 251.0}], "agreement": {"margin": 1.5, "all methods": {"on_each_member's_sign": {"agree": 6, "disagree": 0}, "on_each_pair's_order": {"agree": 15, "disagree": 0}}, "r²SCAN against r²SCAN+rVV10": {"on_each_member's_sign": {"agree": 6, "disagree": 0}, "on_each_pair's_order": {"agree": 15, "disagree": 0}, "mean_difference": -2.17, "mean_absolute_difference_as_percent_of_the_mean_size": 0.8, "mean_absolute_difference_in_changes_between_members_as_percent_of_their_mean_size": 3.8}, "PBEsol against r²SCAN+rVV10": {"on_each_member's_sign": {"agree": 6, "disagree": 0}, "on_each_pair's_order": {"agree": 15, "disagree": 0}, "mean_difference": -18.8, "mean_absolute_difference_as_percent_of_the_mean_size": 5.7, "mean_absolute_difference_in_changes_between_members_as_percent_of_their_mean_size": 4.6}, "LDA against r²SCAN+rVV10": {"on_each_member's_sign": {"agree": 6, "disagree": 0}, "on_each_pair's_order": {"agree": 15, "disagree": 0}, "mean_difference": 1.17, "mean_absolute_difference_as_percent_of_the_mean_size": 0.8, "mean_absolute_difference_in_changes_between_members_as_percent_of_their_mean_size": 5.0}, "HSE06 against r²SCAN+rVV10": {"on_each_member's_sign": {"agree": 6, "disagree": 0}, "on_each_pair's_order": {"agree": 15, "disagree": 0}, "mean_difference": 0.333, "mean_absolute_difference_as_percent_of_the_mean_size": 0.5, "mean_absolute_difference_in_changes_between_members_as_percent_of_their_mean_size": 3.9}}}]}